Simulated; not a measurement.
{"property": "migration barrier of a dopant or an impurity", "host": "SiC", "host_structure": "3C", "guest": "Mn", "defect": "interstitial Mn", "charge": 1, "unpaired_electrons": 0, "choice_of_charge": "A rough first look in r²SCAN tried the charges +3, +2, +1 and 0. This one was taken as the lowest of those over part of the gap. It needn't be the stable one at a given Fermi level.", "definition": "The highest point of the lowest path that was found on which the guest can travel without end in at least one direction, counted from the defect's lowest form (a form is a relaxed local minimum), at a fixed charge and spin. As for diffusion in equilibrium, the path needn't pass through that form, though a guest that starts there has to get out of it first. The guest may take a host atom's site while that atom stays beside it (within 3.3 Å for the lowest form, unless the path has a lower one, and about 4.7 Å on the way, or 0.3 Å more in the larger cell). It leaves out the energy to form the defect, and any trapping at others.", "method": "Plane-wave PAW DFT in our DFT code, on the host's r²SCAN lattice, with the supercell fixed and all atoms free. Forms were relaxed from many starts and joined by climbing-image elastic bands, in r²SCAN at 420 eV, in 128 sites with one mean-value k-point. The search then went on from its low forms and hops in 250 sites with one mean-value k-point. In all it took 237 relaxations and 152 bands in r²SCAN. r²SCAN's barrier is from single points on the deciding structures, at 520 eV with 2×2×2 k-points. This spin's search had no spin polarisation, but single points showed that the saddle that is highest as a closed shell is lower once opposite spins may part. So the path's hops were relaxed again with spin polarisation and no net moment (broken symmetry), from the highest down, until the one that sets the barrier had been. Each kept its ends fixed, and began from the triplet's moments with those on one side reversed. Such a state mixes the singlet with higher spins, and the barrier has no spin projection. The HSE06 runs that are listed aren't used. A charged cell has a uniform background, and no correction, which would nearly cancel in a barrier. There is no zero-point, thermal, spin–orbit or added dispersion term.", "known_errors": "Against measured barriers of interstitials, r²SCAN missed 13 in covalent semiconductors, mostly silicon, by 0.11 eV on average (at worst 0.75 too low); 5 of H, Li and He in TiO₂, SnO₂ and In₂O₃ by 0.42 eV on average (at worst 1.15 too low); and 10 loosely measured ones, most in nitrides, by 0.43 eV on average (at worst 1.15 too low). HSE06 did about as well. None was of a halogen or in HfO₂, ZrO₂ or Al₂O₃, and a measured barrier can include trapping or be along a harder direction. The search can miss a lower form or path. A second one, with other random starts and twice the effort, moved 3 of 97 barriers by over 0.1 eV. VASP, on the same structures, came within 0.02 eV of 18 r²SCAN barriers of closed-shell defects in hosts with a gap, on average, and 0.11 at worst. None of those checks was of a broken-symmetry barrier, which needn't be nearer the truth than the closed shell's.", "doubts": ["Some of these results are doubtful; see the notes after them."], "migration_barrier_eV": {"r2SCAN": 3.45, "HSE06": null}, "r2SCAN_barrier_is_for_travel": "at least along [0 1 -1], and perhaps in more directions, which were calculated only with closed shells", "why_null": {"HSE06": "HSE06 was run only as a closed shell, which in r²SCAN isn't the lowest electronic state at one or more of this path's saddles."}, "directions": null, "path": {"about": "Structures and energies here are r²SCAN's as relaxed, before the final single points, and energies count from form A. A letter stands for all of a form's copies by symmetry, and a hop may be taken either way. Up to five of the lowest forms are listed, with those on the path. Other atoms than those named may lie well off their sites. A hop with an expectation of S² was relaxed with spin polarisation, but for its ends, which keep the closed shell's structures, so that their energies are upper bounds. The forms and any other hops are closed shells. Apart from form A they may be too high for that reason, and so can't be ranked against the spin-polarised hops. Those that are likeliest to be are null. The record's other entries that were calculated only with closed shells, such as its directions, are null.", "forms": {"A": {"r2SCAN_energy_eV": 0.0, "is": "Mn between the sites. Nearest to the guest are 4 Si at 2.07 Å and 6 C at 2.18 Å."}, "B": {"r2SCAN_energy_eV": 0.93, "is": "Mn between the sites. Nearest to the guest are 1 C at 1.66 Å."}, "C": {"r2SCAN_energy_eV": null, "is": "Mn on a site of Si, with a displaced Si atom 2.1 Å from it. Nearest to the guest are 4 C at 1.91 to 2.13 Å and 1 Si at 2.08 Å."}}, "hops": [{"hop": 1, "between": ["B", "A"], "largest_moves": "Mn by 1.8 Å", "r2SCAN_energies_along_it_eV": [0.89, 1.17, 2.3, 3.43, 1.22, 0.0], "is_the_highest": true, "its_moments_or_occupations_change_on_the_way": true, "expectation_of_S_squared_at_its_saddle": 1.67}], "a_sequence_of_hops_that_repeats": [1, 1], "at_the_highest_saddle": "Nearest to the guest are 1 C at 1.81 Å, 3 Si at 2.07 to 2.24 Å and 2 C at 2.11 Å."}, "other_spins_with_energies_over_this_lowest_form": [{"unpaired_electrons": 4, "lowest_form_eV": {"r2SCAN": 0.19}, "top_of_its_path_eV": {"r2SCAN": 2.45}}, {"unpaired_electrons": 2, "lowest_form_eV": {"r2SCAN_in_the_smaller_cell": 0.77}, "top_of_its_path_eV": {"r2SCAN_in_the_smaller_cell": 3.25}}], "r2SCAN_as_relaxed_by_sites_in_the_supercell_eV": {"250": 3.43}, "structures": {"about": "The cells are the host's r²SCAN ones. The atoms are those within 4.5 Å of the guest, in Å from it, as r²SCAN relaxed them. The saddle needn't lie beside the lowest form.", "space_group": "F-43m (216)", "conventional_cell_ang": [[4.356, 0.0, 0.0], [0.0, 4.356, 0.0], [0.0, 0.0, 4.356]], "supercell_ang": [[0.0, 10.891, 10.891], [10.891, 0.0, 10.891], [10.891, 10.891, 0.0]], "lowest_form": ["Mn 0.00 0.00 0.00", "Si -1.20 1.20 -1.20", "Si -1.20 -1.20 1.20", "Si 1.20 -1.20 -1.20", "Si 1.20 1.20 1.20", "C -2.18 0.00 0.00", "C 0.00 -2.18 0.00", "C 0.00 2.18 0.00", "C 0.00 0.00 -2.18", "C 0.00 0.00 2.18", "C 2.18 0.00 0.00", "Si -3.27 -1.10 -1.10", "Si -3.27 1.10 1.10", "Si -1.10 -3.27 -1.10", "Si -1.10 -1.10 -3.27", "Si -1.10 1.10 3.27", "Si -1.10 3.27 1.10", "Si 1.10 1.10 -3.27", "Si 1.10 -3.27 1.10", "Si 1.10 -1.10 3.27", "Si 1.10 3.27 -1.10", "Si 3.27 1.10 -1.10", "Si 3.27 -1.10 1.10", "C -2.18 -2.18 -2.18", "C -2.18 2.18 2.18", "C 2.18 2.18 -2.18", "C 2.18 -2.18 2.18", "C -2.23 2.23 -2.23", "C -2.23 -2.23 2.23", "C 2.23 -2.23 -2.23", "C 2.23 2.23 2.23"], "highest_saddle": ["Mn 0.00 0.00 0.00", "C 1.76 -0.30 0.29", "Si 0.38 1.10 1.70", "Si 0.38 -1.70 -1.10", "C -0.69 1.96 0.31", "C -0.69 -0.31 -1.97", "Si -1.89 0.85 -0.85", "Si -1.74 -1.33 1.33", "C -0.66 -0.24 2.50", "C -0.66 -2.50 0.24", "C -2.89 -0.27 0.26", "Si 2.68 0.83 -0.83", "C 1.52 1.89 -1.89", "Si 0.44 3.01 -0.81", "Si 0.44 0.81 -3.02", "Si 2.68 -1.40 1.40", "C 1.62 2.02 2.57", "C 1.62 -2.57 -2.02", "Si -1.78 3.03 1.39", "Si -1.78 -1.39 -3.03", "C 1.53 -2.45 2.45", "Si 0.46 -1.36 3.55", "Si 0.46 -3.55 1.36", "C -2.85 1.94 -1.94", "Si -1.77 0.84 3.57", "Si -1.77 -3.57 -0.84", "C 3.73 1.93 0.28", "C 3.73 -0.28 -1.93", "C -2.85 1.91 2.46", "C -2.85 -2.46 -1.91", "Si 2.66 3.03 1.36", "Si 2.66 -1.37 -3.04", "Si -3.95 0.83 1.37", "Si -3.95 -1.37 -0.83", "C 1.53 4.09 0.28", "C 1.53 -0.28 -4.09", "C -2.81 -2.43 2.43", "C 3.73 -0.27 2.47", "C 3.73 -2.48 0.26"]}, "notes_on_the_results": {"doubts": ["The path was chosen, and its forms were relaxed, as closed shells. Only its highest hops were then relaxed with spin polarisation, so another path could be lower.", "At the saddle of hop 1, ⟨S²⟩ is above 1, so a quintet or higher spin is mixed in too.", "At the saddle of hop 1 the triplet is lower still, by 0.15 eV, so the defect may change its spin there.", "Yamaguchi's spin projection, with the triplet's ⟨S²⟩ of 2.58, would put the pure singlet at the saddle of hop 1 at roughly 3.7 eV. So the barrier may be too low. That formula allows only for the triplet, though, so it's unreliable here.", "If the spin changes on the way, to 4 unpaired electrons, the barrier in r²SCAN could be as low as 2.45 eV. The crossing between the spins wasn't calculated.", "If the spin changes on the way, to 2 unpaired electrons, the barrier in r²SCAN in the smaller cell could be as low as 3.25 eV. The crossing between the spins wasn't calculated."]}, "warnings_in_any_run_including_those_set_aside": {"cutoff_below_recommended": "The cutoff of 420 eV is below the recommended 500 eV.", "changed_orbitals": "An atom's p, d or f electrons moved to other orbitals or atoms between two SCF runs.", "neb_electronic_states": "The barrier may be based on energies from two different electronic states.", "neb_end_point": "The last end point has a residual force of 0.107 eV/Å, so the barrier from this end point is underestimated.", "changed_spin": "The magnetic moment of an atom or the cell changed by 0.3 Bohr magnetons between two SCF runs.", "lost_moment": "An atom or the cell lost its initial magnetic moment."}, "run_times": ["a first look at one charge, with several r²SCAN relaxations side by side, in our DFT code (129 atoms): 528 s on 16 vCPUs (AMD EPYC).", "a stretch of the search, which is many r²SCAN relaxations and elastic bands, in our DFT code, 11 runs (129 to 251 atoms): 886 to 6,612 s each on 16 vCPUs (AMD EPYC).", "r²SCAN single point, in our DFT code, 12 runs (129 atoms): 12 to 55 s each on 16 vCPUs (AMD EPYC).", "r²SCAN single point, at the higher cutoff and on the finer mesh, in our DFT code, 4 runs (251 atoms): 104 to 238 s each on 16 vCPUs (AMD EPYC).", "relaxations in r²SCAN and then in HSE06, in our DFT code, 2 runs (129 atoms): 86 to 348 s each on 16 vCPUs (AMD EPYC).", "elastic bands in r²SCAN and then in HSE06, with their ends' relaxations, in our DFT code, 2 runs (129 atoms): 817 to 1,708 s each on 16 vCPUs (AMD EPYC).", "HSE06 single point, in our DFT code, 2 runs (129 atoms): 90 to 108 s each on 16 vCPUs (AMD EPYC).", "r²SCAN single points that test a closed shell against spin-polarised states, in our DFT code (251 atoms): 387 s on 16 vCPUs (AMD EPYC).", "r²SCAN elastic band with opposite spins free to part, with its single points, in our DFT code (251 atoms): 1,641 s on 16 vCPUs (AMD EPYC).", "r²SCAN and HSE06 single points that test a closed shell against spin-polarised states, in our DFT code, 2 runs (129 atoms): 476 to 484 s each on 16 vCPUs (AMD EPYC)."]}